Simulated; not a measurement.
{"series": "F at the O vacancy of amorphous HfO₂ in a stack of amorphous HfO₂ on amorphous In₂O₃, by its depth at interface 1, amorphous In₂O₃ under amorphous HfO₂", "what_changes": "its depth, and with it the local bonds and strain, which differ from site to site", "about": "These values are gathered from the members' own records, and the series may have further members that aren't given here. A pair of members is compared in the methods that have both. The methods disagree on it if two put it in opposite orders, each by more than any stated margin, and it's otherwise too close to tell if one is within that margin. Signs are counted likewise. A percentage is null where the mean size is within the margin. Agreement between methods doesn't show that they're right.", "quantities": [{"quantity": "the binding energy against the free atoms or radicals, in eV, with the Fermi level at mid-gap in amorphous In₂O₃", "methods_and_checks": ["Plane-wave PAW DFT, with waves that fade out about a cutoff of 510 eV and end at 561, the one k-point (¼, ¼, ¼) and 0.01 eV of Gaussian smearing. The meta-GGA r²SCAN and the screened hybrid HSE06 each relaxed all the atoms, at a fixed lattice. The learned potential PET-MAD proposed the forms. Each defect is in its lowest held charge, and a group such as OH is whole unless a note says otherwise. A layer's band edges are calculated apart, in the same functional on a k-mesh, and lined up by the potential at its inner atoms. They are the bulk material's, and lack a thin layer's confinement, though a monolayer's are those of the lone sheet. A crystal's have r²SCAN's shift from spin–orbit coupling, which nothing else has, and a glass's lie in the tails of its bands. Against 10 measured activation energies of H₂'s reaction with dangling bonds and of the H's loss, with zero-point terms, HSE06 was 0.35 eV off on average (16% of their size). That missed our marks, but beat predicting no change between like cases. The others' mean misses were: HISS 0.36 eV (17%), r²SCAN 0.39 eV (18%). At the Si and Ge of a channel, its barriers counted from H₂ in the gas were on average 0.33 eV too low (21%), and its energies to free an H atom 0.48 eV too high (18%). Some of the measured barriers count from H₂ dissolved in the oxide, which could move that first error by 0.1 eV (6%) either way. Those are all in Si, SiGe, SiC or SiO₂, and no other material's, passivant's or step's energy was checked. r²SCAN's anharmonic X–H stretches were on average 2.6% from 12 measured ones, some of them on free surfaces. That failed our check, as it did no better between like cases than predicting no change. Against 10 measured levels of dangling bonds at Si and SiC under SiO₂, HSE06 was 0.58 eV off on average (28% of the gap). That failed our check, as it did no better between like cases than predicting no change. On Si its +1/0 levels were on average 0.31 eV too low (28%), and its 0/−1 levels 0.13 eV too high (12%). On SiC those of a C adatom over a second-layer C, which may not be the measured centre, were 2.01 eV too high (62%). Against 46 measured levels of main-group defects in bulk crystals, placed in the middle of such stacks' channels, HSE06 gave a value for 43, and was 0.13 eV off on average (7% of the gap). That missed our marks, but beat predicting no change between like cases. Against 24 measured levels of transition metals placed likewise, HSE06 was 0.18 eV off on average (13% of the gap). That passed our check. Against 9 measured levels in insulators, which are less surely assigned, HSE06 gave a value for 7, and was 0.54 eV off on average (8% of the insulator's calculated gap), mostly too low. That missed our marks, but beat predicting no change between like cases. Against 36 measured valence offsets at insulators, HSE06 was 0.73 eV off on average (36% of their size), mostly too low. That missed our marks, but beat predicting no change between like cases. HSE06's isotropic hyperfine couplings were a median of 22% from 9 measured ones. That missed our marks, but beat predicting no change between like cases."], "members": [{"member": "at a depth of 0.0 Å (O113, which was bonded to three Hf and one In)", "note": "At mid-gap HSE06 has the charge +2 when bare, and +1 with the passivant. ", "HSE06": 3.98, "HISS": 4.11, "r²SCAN": 4.61}, {"member": "at a depth of 1.0 Å (O68, which was bonded to three Hf and one In)", "note": "At mid-gap HSE06 has the charge +2 when bare, and +1 with the passivant.", "HSE06": 4.01, "HISS": 4.15, "r²SCAN": 4.67}, {"member": "at a depth of 2.0 Å (O224, which was bonded to three Hf and one In)", "note": "At mid-gap HSE06 has the charge +2 when bare, and +1 with the passivant. Bare: In HSE06's charge +2 the atoms that have moved or rebonded reach nearly or right across the cell, so that form may need its own periodic images. ", "r²SCAN": 4.39}, {"member": "at a depth of 5.4 Å (O219, which was bonded to two Hf)", "note": "At mid-gap HSE06 has the charge +2 when bare, and +1 with the passivant. Bare: In HSE06's charge +2 the atoms that have moved or rebonded reach nearly or right across the cell, so that form may need its own periodic images. Bare: In r²SCAN charge +2 lies 0.83 eV lower, by its relaxation alone, once the defect has moved to a site nearby, which isn't counted here. ", "HSE06": 4.5, "HISS": 4.77, "r²SCAN": 5.01}]}, {"quantity": "the energy that passivation takes up, in eV, with atoms exchanged with their elements and the Fermi level at mid-gap in amorphous In₂O₃", "methods_and_checks": ["Plane-wave PAW DFT, with waves that fade out about a cutoff of 510 eV and end at 561, the one k-point (¼, ¼, ¼) and 0.01 eV of Gaussian smearing. The meta-GGA r²SCAN and the screened hybrid HSE06 each relaxed all the atoms, at a fixed lattice. The learned potential PET-MAD proposed the forms. Each defect is in its lowest held charge, and a group such as OH is whole unless a note says otherwise. A layer's band edges are calculated apart, in the same functional on a k-mesh, and lined up by the potential at its inner atoms. They are the bulk material's, and lack a thin layer's confinement, though a monolayer's are those of the lone sheet. A crystal's have r²SCAN's shift from spin–orbit coupling, which nothing else has, and a glass's lie in the tails of its bands. Against 10 measured activation energies of H₂'s reaction with dangling bonds and of the H's loss, with zero-point terms, HSE06 was 0.35 eV off on average (16% of their size). That missed our marks, but beat predicting no change between like cases. The others' mean misses were: HISS 0.36 eV (17%), r²SCAN 0.39 eV (18%). At the Si and Ge of a channel, its barriers counted from H₂ in the gas were on average 0.33 eV too low (21%), and its energies to free an H atom 0.48 eV too high (18%). Some of the measured barriers count from H₂ dissolved in the oxide, which could move that first error by 0.1 eV (6%) either way. Those are all in Si, SiGe, SiC or SiO₂, and no other material's, passivant's or step's energy was checked. r²SCAN's anharmonic X–H stretches were on average 2.6% from 12 measured ones, some of them on free surfaces. That failed our check, as it did no better between like cases than predicting no change. Against 10 measured levels of dangling bonds at Si and SiC under SiO₂, HSE06 was 0.58 eV off on average (28% of the gap). That failed our check, as it did no better between like cases than predicting no change. On Si its +1/0 levels were on average 0.31 eV too low (28%), and its 0/−1 levels 0.13 eV too high (12%). On SiC those of a C adatom over a second-layer C, which may not be the measured centre, were 2.01 eV too high (62%). Against 46 measured levels of main-group defects in bulk crystals, placed in the middle of such stacks' channels, HSE06 gave a value for 43, and was 0.13 eV off on average (7% of the gap). That missed our marks, but beat predicting no change between like cases. Against 24 measured levels of transition metals placed likewise, HSE06 was 0.18 eV off on average (13% of the gap). That passed our check. Against 9 measured levels in insulators, which are less surely assigned, HSE06 gave a value for 7, and was 0.54 eV off on average (8% of the insulator's calculated gap), mostly too low. That missed our marks, but beat predicting no change between like cases. Against 36 measured valence offsets at insulators, HSE06 was 0.73 eV off on average (36% of their size), mostly too low. That missed our marks, but beat predicting no change between like cases. HSE06's isotropic hyperfine couplings were a median of 22% from 9 measured ones. That missed our marks, but beat predicting no change between like cases."], "members": [{"member": "at a depth of 0.0 Å (O113, which was bonded to three Hf and one In)", "note": "At mid-gap HSE06 has the charge +2 when bare, and +1 with the passivant. ", "HSE06": -3.2, "HISS": -3.47, "r²SCAN": -3.75}, {"member": "at a depth of 1.0 Å (O68, which was bonded to three Hf and one In)", "note": "At mid-gap HSE06 has the charge +2 when bare, and +1 with the passivant.", "HSE06": -3.24, "HISS": -3.51, "r²SCAN": -3.82}, {"member": "at a depth of 2.0 Å (O224, which was bonded to three Hf and one In)", "note": "At mid-gap HSE06 has the charge +2 when bare, and +1 with the passivant. Bare: In HSE06's charge +2 the atoms that have moved or rebonded reach nearly or right across the cell, so that form may need its own periodic images. "}, {"member": "at a depth of 5.4 Å (O219, which was bonded to two Hf)", "note": "At mid-gap HSE06 has the charge +2 when bare, and +1 with the passivant. Bare: In HSE06's charge +2 the atoms that have moved or rebonded reach nearly or right across the cell, so that form may need its own periodic images. Bare: In r²SCAN charge +2 lies 0.83 eV lower, by its relaxation alone, once the defect has moved to a site nearby, which isn't counted here. ", "HSE06": -3.72, "HISS": -4.12, "r²SCAN": -4.15}]}]}